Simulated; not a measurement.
{"formula": "Y3Rh9Sn3As2", "space_group": "P-62m", "property": "Mössbauer parameters", "of": {"nucleus": "119Sn"}, "method": {"name": "r²SCAN", "program": "dft", "known_error": "In our tests its isomer shifts missed 27 measured ones by 0.12 mm/s on average, and its splittings were typically a quarter off, and too large for tin(II)."}, "notes": ["The parameters are for atoms at rest. Velocities are for the γ ray of 23.87 keV. The splitting has the sign of eQVzz, for the excited level's tabulated quadrupole moment Q of −132 mb (Stone, IAEA, INDC(NDS)-0833, 2021).", "The isomer shift is against CaSnO₃ or SnO₂, from the density at the nucleus by a straight line that is fitted to the measured shifts of 27 sites. How well it ranks similar crystals hasn't been tested.", "Spin–orbit coupling is left out, which can move the gradients at and beside Sn. In our tests it moved some heavy elements' by next to nothing, and Bi's in Bi₂Se₃ by over half.", "Where the asymmetry is near 1, the signs and Vzz's axis say little."], "structure": {"cell": {"a": 9.668, "c": 3.629}, "sites": [["Y", "3f", 0.3958, 0, 0], ["Rh", "3g", 0.1643, 0, 0.5], ["Rh", "6k", 0.1803, 0.7013, 0.5], ["Sn", "3f", 0.7624, 0, 0], ["As", "2c", "1/3", "2/3", 0]], "relaxed_in": "r²SCAN", "starting_structure": "a guess, made by putting other elements into another crystal's structure, and relaxing or resizing it with learned potentials"}, "values": {"sites": {"Sn": {"isomer_shift_mm_per_s": 1.45, "quadrupole_splitting_mm_per_s": -0.02, "Vzz_1e21_V_per_m2": 0.175, "asymmetry": 0.9, "Vzz_axis": "along c"}}}, "ground_state": {"method": "r²SCAN", "program": "dft", "energy_above_hull_meV_per_atom": 0, "magnetic_order": "none"}, "notes_on_the_results": {"notes": ["By Löwdin's projections, Sn's valence shell holds 1.30 s and 2.77 p electrons, of which the p orbital along the axis of Vzz holds 0.89 electrons, and the two across it 0.94 each on average. These counts move charge from anions to cations, so they compare only between sites with like neighbours, and to about 0.03 electron. In our tests an imbalance of under 0.2 electron followed the gradient poorly. In a few test crystals an s electron was worth about +3.6 mm/s of shift, and a p electron −0.4."]}, "run_times": {"this_property": ["r²SCAN single point with electric field gradients (17 atoms, 882 k-points): 24 s on 16 vCPUs (AMD EPYC).", "r²SCAN single point with electric field gradients (17 atoms, 350 k-points): 49 s on 4 vCPUs (AMD EPYC).", "r²SCAN single point (17 atoms, 350 k-points): 57 s on 4 vCPUs (AMD EPYC).", "Together these used 13 vCPU-minutes."]}}